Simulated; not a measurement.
{"formula": "TcBr3Cl", "space_group": "Cc", "property": "relaxed structure and formation energy", "method": {"name": "r²SCAN+rVV10", "program": "dft", "known_error": "On crystals of molecules or chains in our tests, it missed measured formation enthalpies by 0.07 eV per atom and volumes by 3% on average. Its competing phases and elements may have used any of our builds. Put on one zero, their energies agreed within 0.13 meV per atom in nine of ten, but about one magnetic run in fifty ended in another state."}, "notes": ["The hull is built from a list of measured and predicted phases of these elements, in the same method. Most of those were relaxed by a learned potential and then loosely by DFT, which in a few left the potential's cell as it was.", "In our tests the cohesive energies of 22 transition metals missed by 0.4 eV per atom on average, and a compound carries its elements' errors in proportion.", "The density takes Tc's mass number as 98.", "A label such as Br1 counts that element's sites, in the structure's order.", "The formation energy is relative to hcp Tc, solid Br₂ and Cl₂ molecules.", "Our list of phases has no other structure of this formula, so none was compared.", "Technetium has no stable isotope, so this crystal is radioactive.", "Its gap is called direct or indirect in the zone of the magnetic cell, which is twice as large as the crystal's primitive cell and folds its bands.", "Without a U, the gap in r²SCAN+rVV10 of a compound with moments on an open d shell can be several times too narrow.", "r²SCAN+rVV10 can choose the wrong magnetic order, or give one to a crystal that really has none."], "structure": {"cell": {"a": 7.279, "b": 14.551, "c": 6.308, "beta": 123.35}, "sites": [["Tc", "4a", 0, 0.0723, 0], ["Br", "4a", 0.2329, 0.061, 0.4792], ["Br", "4a", 0.2456, 0.1828, 1.0013], ["Br", "4a", 0.2637, 0.4404, 0.0209], ["Cl", "4a", 0.2705, 0.3222, 0.4973]], "relaxed_in": "r²SCAN+rVV10", "before_relaxation": {"source": "a calculated one from the Alexandria database", "space_group": "Cc", "cell": {"a": 7.878, "b": 15.772, "c": 6.46, "beta": 119.15}, "sites": [["Tc", "4a", 0, 0.0677, 0], ["Br", "4a", 0.2067, 0.0547, 0.4501], ["Br", "4a", 0.2208, 0.1722, 0.9903], ["Br", "4a", 0.2924, 0.4448, 0.0505], ["Cl", "4a", 0.2913, 0.3354, 0.5114]]}}, "values": {"formation_energy_eV_per_atom": -0.679, "energy_above_hull_meV_per_atom": 5, "cohesive_energy_eV_per_atom": 3.16, "band_gap_eV": 1.46, "gap_is_direct": true, "least_direct_gap_eV": 1.46, "density_g_per_cm3": 4.44, "volume_Å3_per_atom": 27.91, "magnetic_order": "antiferromagnetic", "kind_of_order_is_decided_in_this_method": true, "net_moment_μB_per_formula_unit": 0.0, "dimensions_of_bonding": 1, "is_polar": true, "nearest_neighbours_Å": {"Tc–Cl": 2.26, "Tc–Br": 2.4}, "neighbours": {"Tc": "1 Cl at 2.26 Å and 5 Br (1 at 2.40, 2 at 2.53 and 2 at 2.63 Å) [TcClBr₅ octahedron, angles 85 to 95°]", "Br1": "2 Tc at 2.53 and 2.63 Å (95° apart)", "Br2": "1 Tc at 2.40 Å", "Br3": "2 Tc at 2.53 and 2.63 Å (95° apart)", "Cl": "1 Tc at 2.26 Å"}, "shortest_distances_of_other_pairs_Å": {"Tc–Tc": 3.79}, "lowest_mixture_of_other_formulas": [{"formula": "TcBr4", "space_group": "Pbca", "share_of_atoms": 0.75, "formation_energy_eV_per_atom": -0.566, "structure_is_from": "the Materials Project"}, {"formula": "TcCl4", "space_group": "Pbca", "share_of_atoms": 0.25, "formation_energy_eV_per_atom": -1.039, "structure_is_from": "the Materials Project"}], "energy_above_that_mixture_meV_per_atom": 5}, "notes_on_the_results": {"notes": ["DFT reaches this structure both by itself and after a learned potential has taken the relaxation's first steps. No distortion of lower symmetry was looked for, except any that an order of spins or orbitals brings, so the crystal may be unstable against one.", "Through its 5 Br and 1 Cl, Tc shares edges with 2 Tc.", "The strongest bonds, judged by their lengths, form chains, and the shortest contact between those is Br–Cl at 3.65 Å."]}, "run_times": {"relaxation_and_ground_state": ["The learned potential PET-MAD, first guess at the structure, which DFT may not use (10 atoms): 15 s on 4 vCPUs (AMD EPYC).", "r²SCAN+rVV10 single point, 7 runs (10 atoms): from 13 s (40 k-points, spin-polarised) to 35 s (48 k-points, spin-polarised, light settings) on 4 vCPUs, summing to 3.0 min.", "r²SCAN+rVV10 single point, 15 runs (spin-polarised, light settings): from 7 s (10 atoms, 40 k-points) to 31 s (20 atoms, 64 k-points) on 16 vCPUs, summing to 3.6 min.", "r²SCAN+rVV10 relaxation, 6 runs (spin-polarised): from 6 s (10 atoms, 24 k-points, 2 steps) to 89 s (20 atoms, 80 k-points, 6 steps) on 16 vCPUs, summing to 2.9 min.", "r²SCAN+rVV10 single point with band energies, 3 runs (20 atoms, 80 k-points, spin-polarised): from 28 s (bands at 30 k-points) to 92 s (bands at 61 k-points) on 16 vCPUs, summing to 3.1 min.", "Together these used 2.7 vCPU-hours."]}}